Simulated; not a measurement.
{"formula": "K2AgBi", "space_group": "Cmcm", "property": "effective masses", "method": {"name": "r²SCAN+rVV10 without spin–orbit coupling or phonons, as the bare bands' conductivity masses, averaged over each edge's carriers at 300 K", "program": "The DFT code and BoltzTraP2 26.3.1", "known_error": "Without spin–orbit coupling, masses in compounds of Tl, Pb, Bi, Po or At can be far off, and in our tests on two lead chalcogenides were about four times the measured ones or more."}, "notes": ["A carrier's mass is the harmonic mean over directions.", "The distance to the next band is the least at one k-point, among the states within 0.1 eV of the edge.", "Spin–orbit coupling on its heavy atoms can change the masses markedly.", "Coordinates of k are in the reciprocal axes of the conventional cell.", "The remaining notes are on the crystal's structure and ground state.", "The gap in r²SCAN+rVV10 is typically 20 to 30% too narrow, by our tests.", "With spin–orbit coupling a gap in r²SCAN+rVV10 is usually too narrow, so it needn't be nearer the real one than the gap without."], "structure": {"cell": {"a": 10.543, "b": 8.387, "c": 6.286}, "sites": [["K", "8g", 0.1732, 0.3486, 0.25], ["Ag", "4a", 0, 0, 0], ["Bi", "4c", 0, 0.7271, 0.25]], "relaxed_in": "r²SCAN+rVV10", "starting_structure": "a measured one from the Crystallography Open Database"}, "values": {"electron_mass_mₑ": 0.24, "electron_masses_by_direction_mₑ": {"along b": 0.21, "along c": 0.21, "along a": 0.36}, "electron_density_of_states_mass_mₑ": 0.24, "effective_density_of_conduction_states_at_300_K_per_cm3": 2.9e+18, "conduction_bottom_at": "Γ", "distance_to_the_next_conduction_band_eV": 0.13, "hole_mass_mₑ": 1.9, "hole_masses_by_direction_mₑ": {"along c": 1.7, "along a": 1.9, "along b": 2.0}, "hole_density_of_states_mass_mₑ": 2.0, "effective_density_of_valence_states_at_300_K_per_cm3": 7e+19, "valence_top_at": "zone-boundary point k = (1, 0, 0)", "distance_to_the_next_valence_band_eV": 0.2}, "ground_state": {"method": "r²SCAN+rVV10", "program": "dft", "energy_above_hull_meV_per_atom": 0, "magnetic_order": "none"}, "notes_on_the_results": {"notes": ["The remaining notes are on the crystal's structure and ground state.", "The crystal's relaxation began in space group C222_1 with 8 atoms in the primitive cell, and ended within 0.03 Å of the higher symmetry of space group Cmcm."]}, "run_times": {"this_property": ["r²SCAN+rVV10 single point with band energies (8 atoms, 36 k-points, bands at 39 k-points): 11 s on 4 vCPUs (AMD EPYC).", "r²SCAN+rVV10 single point with band energies, 5 runs (8 atoms, 36 k-points): from 11 s (bands at 250 k-points) to 16 s (bands at 320 k-points) on 16 vCPUs (AMD EPYC), summing to 68 s.", "BoltzTraP2, band interpolation and Boltzmann transport (8 atoms, 7 bands, 753 irreducible k-points): 17 s on 4 vCPUs (Intel Xeon).", "Together these used 20 vCPU-minutes."]}}